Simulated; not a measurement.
{"fragment": "Co(CO)4", "formula": "CoC4O4", "covered_by": "I*, 5 in the cell, or 4.3 a nm²", "face": "CoSi(100)", "about": "Part of a network of reactions for the thermal atomic layer deposition of CoSi on itself. The slab was cut from the crystal at rev-vdW-DF2's lattice (a = 4.419 Å), and is 7.5 Å thick, with its lowest 50% of atoms held and Co and Si outermost. In rev-vdW-DF2 it had the lowest surface energy, by only 1 to 3%, of 29 endings of 6 low-index faces that aren't polar, each in its smallest cell, at chemical potentials midway between those of the film's equilibria with its two neighbouring solids. In rev-vdW-DF2's tests of this slab with Cl, CO and an adatom, a finer k-mesh than the energies' moved an energy of adsorption by up to 0.008 eV (0.5%), a wider cell (where the site was the same) by 0.005 eV (0.3%), and more held layers by 0.01 eV (0.7%), where the percentages are of those energies' mean size. The clean slab has no moment in rev-vdW-DF2, but r²SCAN+rVV10 has a magnetic state that is 20 meV an atom lower, which isn't used.", "method": "Plane-wave PAW DFT in our DFT code. rev-vdW-DF2 made the structures and vibrations, from starts that learned potentials proposed, and r²SCAN+rVV10, optB88-vdW and RPBE are single points on those structures. optB88-vdW is close kin to rev-vdW-DF2, so their agreement shows little. RPBE has no dispersion, so it binds large fragments too weakly, to the slab and to each other. A star marks what is adsorbed. Energies are electronic, with no zero-point energy unless they say so. PET-MAD ran with D3 dispersion. The slab is Co48Si48, with its lowest 48 atoms held, in a cell of 1.17 nm² by 27.5 Å, with a dipole correction. Its k-mesh is 2×2 shifted for structures and 3×3 for energies, which are extrapolated from a Gaussian smearing of 0.2 eV. Each energy had a search for lower electronic states. rev-vdW-DF2's also tested for a magnet, and the other methods have spin only where it found one. In a bond or a structure the slab's atoms are marked (s) and the layer's (l), and z is from the slab's highest atom under the layer alone. Atoms count as bonded within 1.22 times the sum of their covalent radii plus 0.1 Å, and hollows of different stacking aren't told apart. Wavenumbers are with the slab held still, so by the reduced mass the stretch of a bond to one of its atoms is too low, by up to about half where that atom is much the lighter. The layer is held still too, so the stretch of a heavy atom's bond to one of its light atoms can be several times too low. The layer's copies are spectators, and whatever the equation names is added to them. Every structure has that same count, which stay whole on the slab but are arranged anew, and its energy is taken against the layer alone, as its own search arranged it, which needn't be the lowest way. What is added can squeeze the spectators into the rest of a small cell, which can cost more than on a wide face at this coverage. Only a metal atom that is added, bare or in a complex, may bond to spectators, and not if one of its ligands is their like. Any other bond to one counts as another species, and so as another step. Whether such a layer would form, or last at a process's temperature, isn't tested here.", "the_layer_alone_in_rev-vdW-DF2": {"copies_by_their_bonds": {"I to 1 Co and 1 Si": 5}}, "known_errors": ["Against 9 binding energies of H, O and small molecules on Ru, Rh and Ir, derived from measurements, the mean absolute error was 0.33 eV (29% of the mean size) in rev-vdW-DF2, 0.49 (43%) in r²SCAN+rVV10, 0.33 (29%) in optB88-vdW and 0.29 (25%) in RPBE. In rev-vdW-DF2, all of them were too strong. RPBE's error is mostly that of NH₃ and two alkanes, which it binds too weakly or not at all. In rev-vdW-DF2, 7 differences between them of over 0.2 eV (0.61 on average) were 25% off, and 100% had the right sign. So rev-vdW-DF2 missed our pass mark (0.2 eV and 25%, with differences under 50% off and 85% right in sign). Trends between faces are barely tested. No measured case had a halogen, a precursor or a large ligand, or was on Mo or a compound.", "In all 26 whole reactions that were checked against tabulated enthalpies (of metal halides, carbonyls and RuO₄), all four methods put the way from the gaseous precursor to the film too far uphill, by a mean 1.6 to 1.9 eV a molecule (47% to 57% of the mean size). Their spread doesn't show this error, and how it's shared among the steps is unknown.", "That check is of clean faces. Among spectators only two values were checked, water's binding among O on Ru and CO's barrier to burning among O on Rh (with 0.44 of a layer, against the measured 0.5), and the mean absolute error was 0.18 eV (20% of the mean size) in rev-vdW-DF2, 0.33 (37%) in r²SCAN+rVV10, 0.18 (21%) in optB88-vdW and 0.27 (30%) in RPBE. These are too few for a pass.", "A lower arrangement may exist. A fragment that is no step's reactant has seldom had such a start.", "Of 161 random states and tops on covered faces, a search twice as long from another seed found one lower by over 0.1 eV for 29 (18%), by 1.12 eV at most, and only a higher one for 25. It found one for 1 of the 2 that had none.", "In 14 random cases with no spin in the narrower cells, VASP's r²SCAN+rVV10 gave the saddles' heights over their two ends within 0.008 eV of this program's on average (1.0% of their mean size), and 0.04 eV at worst."], "search": "The learned potential PET-MAD relaxed 56 starts, and then 32 changes to the lowest. The starts brought the free molecule down onto the layer or into a hole in it, or took its poses from the clean face, so a lower form may lie behind a barrier. Some were set aside, as it broke up (12 starts). Another learned potential relaxed the lowest again. DFT relaxed 4 of the proposed structures.", "reaction": "Co(CO)4(g) → Co(CO)4*", "its_energy_eV": {"covered": {"rev-vdW-DF2": -2.44, "r²SCAN+rVV10": -2.55, "optB88-vdW": -2.49, "RPBE": -0.46, "range": "2.09 eV, 105% of their mean size (0.11 eV without RPBE)", "signs": "agree"}}, "entrance": "PET-MAD pressed the molecule through the layer onto the slab and lifted it off in several ways, and DFT relaxed only the highest point of the lowest one or two, with the height of its centre held and springs that keep its bonds from stretching far, which can raise it. A point whose layer then moved by over 0.8 Å is passed over, so the easiest way in may be lower. It lay 3.6 Å from the slab, and at -0.24 eV against the free molecule in rev-vdW-DF2. So no clear barrier over the gas was seen, but the potential may hide one further in.", "in_rev-vdW-DF2": {"bonded": "Co to 1 Co and 1 Si; C to 1 Co", "bonds_to_the_slab_Å": {"Co1–Si(s)": [2.38], "Co1–Co(s)": [2.58], "C8–Co(s)": [1.84]}, "own_bonds_Å": {"Co1–C2": 1.79, "C2–O3": 1.15, "Co1–C4": 1.8, "C4–O5": 1.15, "Co1–C6": 1.76, "C6–O7": 1.15, "Co1–C8": 2.0, "C8–O9": 1.18}, "bader_charge_e": -0.45, "bader_charges_e": {"Co1": 0.47, "C2": 0.96, "O3": -1.12, "C4": 0.95, "O5": -1.12, "C6": 0.91, "O7": -1.13, "C8": 0.75, "O9": -1.12}, "work_function_eV": {"the_layer_alone": 5.22, "with_it": 5.39}, "wavenumbers_cm-1": "45 64 74 82 91 94 114 136 148 161 243 320 357 370 393 432 454 465 497 506 523 545 559 1812 1983 1989 2022", "to_the_nearest_spectators_Å": ["O7–I(l) 3.30", "O9–I(l) 3.38", "C6–I(l) 3.52"], "structure_Å": "Co1 0.00 0.00 2.21; C2 1.50 0.30 3.14; O3 2.40 0.43 3.85; C4 -1.44 0.27 3.25; O5 -2.30 0.35 4.01; C6 -0.03 -1.74 2.50; O7 0.01 -2.81 2.91; C8 -0.06 1.95 1.76; O9 0.01 2.91 2.44; Si(s) 0.79 -0.80 0.11; Co(s) -0.24 1.35 0.03; I(l) -0.21 -6.05 2.26; I(l) 3.31 3.59 2.30; I(l) -3.35 -2.88 2.30"}, "notes": ["On the clean face it relaxed to Co(CO)2* + 2 CO*."], "doubts": ["Some of these results are doubtful; see the notes after them."], "notes_on_the_results": {"doubts": ["On PET-MAD 12 of 56 starts of Co(CO)4* broke up, so it may split where it reaches the slab, as most of those starts put it in a ready hole in the layer. Its state is only the lowest that stayed whole."]}, "run_times": ["a search for a fragment's layers with the learned potential PET-MAD (108 atoms): 1,968 s on 16 vCPUs (AMD EPYC).", "anneals by molecular dynamics, and relaxations with a learned potential, and not DFT (101 atoms): 104 s on one shared H100.", "relaxations with a learned potential, and not DFT, 2 runs (101 to 110 atoms): 1 s each on one shared H100.", "rev-vdW-DF2 relaxation of a slab in our DFT code, 8 runs (101 to 110 atoms): 81 to 3,039 s each on 16 vCPUs (AMD EPYC, Intel Xeon).", "rev-vdW-DF2 single point on a slab in our DFT code, with a search for lower electronic states, 5 runs (101 to 110 atoms): 26 to 955 s each on 16 vCPUs (AMD EPYC, Intel Xeon).", "a search for a fragment's poses with the learned potential PET-MAD (105 atoms): 2,610 s on 16 vCPUs (AMD EPYC).", "a search for a fragment's poses among spectators with the learned potential PET-MAD (110 atoms): 1,250 s on 16 vCPUs (AMD EPYC).", "r²SCAN+rVV10 single point on a slab in our DFT code, with a search for lower electronic states, 3 runs (101 to 110 atoms): 276 to 350 s each on 16 vCPUs (AMD EPYC, Intel Xeon).", "optB88-vdW single point on a slab in our DFT code, with a search for lower electronic states, 2 runs (101 to 110 atoms): 52 to 55 s each on 16 vCPUs (AMD EPYC).", "RPBE single point on a slab in our DFT code, with a search for lower electronic states, 2 runs (101 to 110 atoms): 44 to 55 s each on 16 vCPUs (AMD EPYC, Intel Xeon).", "rev-vdW-DF2 force constants of an adsorbate by finite differences in our DFT code, 2 runs (110 atoms): 548 to 689 s each on 16 vCPUs (AMD EPYC).", "rev-vdW-DF2 relaxation with a molecule's height held in our DFT code, with the learned potential PET-MAD choosing the steps, 2 runs (110 atoms): 903 to 2,780 s each on 16 vCPUs (AMD EPYC, Intel Xeon).", "rev-vdW-DF2 single point on a slab in our DFT code, with a search for lower electronic states (110 atoms): 351 s on 32 vCPUs (AMD EPYC).", "optB88-vdW single point on a slab in our DFT code, with a search for lower electronic states (110 atoms): 399 s on 32 vCPUs (Intel Xeon).", "RPBE single point on a slab in our DFT code, with a search for lower electronic states (110 atoms): 751 s on 32 vCPUs (AMD EPYC)."]}